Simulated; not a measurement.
{"what": "The passage of one S atom through monolayer h-BN with no defect.", "series": ["Non-metal atoms through monolayer h-BN with no defect (the atom changes)", "S atoms through openings in monolayer h-BN (the opening changes)", "S atoms through sheets with no defect (the sheet changes)"], "method": "Plane-wave PAW DFT in VASP 6.6.1, with Gaussian smearing of 0.01 eV, and a correction of the energy for the cell's dipole. Structures, and every value that names no other method, are from r²SCAN+rVV10 on Γ alone, at its own lattice constant. Structures, paths and vibrations are on quicker settings (450 eV, coarser grids and softer datasets), and the values under energies are single points at 500 eV. At each minimum and top the next lower total moment was tried too. So was the next higher, if the free guest and the empty sheet have that much, if moments were opposed, or if the gap for turning a spin was under 1.2 eV. Where a low-lying state had two or more unpaired electrons on separate atoms, one start with those opposed was tried as well. The values of HSE06+D3(BJ), rev-vdW-DF2, RPBE+D3(0) are single points at those structures, from r²SCAN+rVV10's lowest spin state and any of another total within 0.4 eV, and not their own minima or saddles. D3 is added by the library dftd3, with no three-body term. The periodic cell is neutral, with one guest, and the sheet free-standing, with no substrate or field. Spin is collinear, with no spin–orbit coupling. Energies are static, with no zero-point or thermal terms, except where they say so.", "search": "The learned potential PET-MAD-S 1.6 proposed the structures: it dropped the atom on up to ten spots of each face (or of one, where they're alike) and put it at 16 random places in the sheet, all within 2.3 Å of the cell's middle, and relaxed 1 way through, of which 1 had its minima relaxed in DFT. The minima and tops given here were then relaxed in r²SCAN+rVV10, with every atom free and the cell fixed, by our own optimiser. A hop's images were roughly relaxed across it, each with a spring to its proposed place, and its saddle was then converged with no spring. A saddle's order was tested only in the guest's own vibrations. The atom was also dropped on any of the usual sites that those lacked in r²SCAN+rVV10 itself, and straight over the potential's best landing if that lay within the sheet and no other drop had reached it. The path is the lowest over all those hops, which may be joined through copies by symmetry. Hops that looked far lower than the highest weren't climbed. No path was tried on which the atom stays behind in place of one of the sheet's, or carries one away, so a lower route may exist.", "lab_check": "This kind missed its only measured barrier: r²SCAN+rVV10 gives 4.2 eV for H through flat graphene, four times the 1.0 eV that one lab infers for it (Sun et al., arXiv:1912.09220), perhaps of another process. H's binding to graphene is within 3% of a value inferred from its lifetime on graphite, and Si's bond in graphene's vacancy within 4% of its imaged length. Six of seven observed sites or moments are right. The exception is H on h-BN, which is seen on B in a thin film, and here rests unbonded. Nothing is checked for the chalcogenides, or for a barrier at a defect.", "known_errors": "The search can miss a lower path or minimum. Two random cases that were searched again, harder and from another seed, gave the same within 1 meV, which is too few to say how often. The cell's size is still untested for atoms. The other functionals are at the main one's lattice constant, so part of their spread is strain. In graphene and h-BN, RPBE gains about 0.8 eV for each Å by which the sheet's bonds lengthen in all, which can be most of a low barrier, and rev-vdW-DF2 a third of that. ", "definitions": "A minimum counts if the guest has pulled none of the sheet's atoms from its place, or else only where no other was found. A landing is the lowest such one that an atom dropped from that side relaxed into, which can lie within the sheet, or any lower one on the paths at over 0.5 Å from the middle on that side, if the way from there has the same top. A barrier is the path's top over that landing, so it leaves out the energy to get away again afterwards. The binding energy is the free atom's and the empty sheet's, less that of the deepest minimum that counts, which needn't lie on the path. A height is over the sheet's middle plane, as that lies about the atom. ", "empty_sheet": {"cell": "B36N36", "lattice_constant_A": 2.498, "faces_are_alike": true, "widest_straight_channel_radius_to_the_nuclei_A": 1.44, "buckling_A": 0.01, "cell_moment_muB": 0, "gap_between_the_cells_levels_at_Γ_eV": {"r²SCAN+rVV10": 5.18, "HSE06+D3(BJ)": 5.65}}, "free_atom_moment_muB": {"r²SCAN+rVV10": 2.0, "HSE06+D3(BJ)": 2.0, "rev-vdW-DF2": 2.0, "RPBE+D3(0)": 2.0}, "outcome": "In r²SCAN+rVV10 the top lies 5.9 eV over the free atom, so a landed atom leaves the sheet more easily than it passes, unless leaving has as high a barrier, which wasn't calculated.", "energies": {"barrier_from_above_eV": {"r²SCAN+rVV10": 6.61, "HSE06+D3(BJ)": 6.89, "rev-vdW-DF2": 6.26, "RPBE+D3(0)": 5.92}, "binding_energy_eV": {"r²SCAN+rVV10": 0.75, "HSE06+D3(BJ)": 0.78, "rev-vdW-DF2": 0.97, "RPBE+D3(0)": 0.72}, "top_over_the_free_atom_eV": {"r²SCAN+rVV10": 5.86, "HSE06+D3(BJ)": 6.11, "rev-vdW-DF2": 5.29, "RPBE+D3(0)": 5.2}}, "agreement": {"barrier_from_above": "The 4 functionals span 0.97 eV (15% of r²SCAN+rVV10's value), and agree on the sign.", "binding_energy": "The 4 functionals span 0.25 eV (33% of r²SCAN+rVV10's value), and agree on the sign.", "top_over_the_free_atom": "The 4 functionals span 0.91 eV (16% of r²SCAN+rVV10's value), and agree on the sign."}, "the_guest's_vibrations_per_cm": {"about": "Harmonic, and negative where imaginary. The sheet is held still, so the top's lowest, which is taken as the one along the path, can be real. Those under about 100, or 200 for H, are within the noise.", "at_the_landing_from_above": [111, 117, 351], "at_the_top": [26, 323, 510]}, "what_zero_point_energy_would_add_to_the_barrier_eV": 0.02, "rates": {"about": "Passages a second of an atom at the upper landing, by harmonic transition-state theory with no tunnelling: the prefactor times exp(−barrier/kT). The prefactor has only the guest's own vibrations and zero-point energy, with the sheet held still and soft or imaginary modes taken as at least 50 cm⁻¹, so it's rough, by a factor of ten or more. It leaves out getting away on the far side, and the atom's leaving, pairing or etching the sheet by easier ways.", "at_25_C": {"log10_of_the_prefactor_per_s": 11.8, "log10_of_the_rate_per_s": {"r²SCAN+rVV10": -99.9, "HSE06+D3(BJ)": -104.6, "rev-vdW-DF2": -94.0, "RPBE+D3(0)": -88.2}, "spread_in_decades": 16.4}, "at_400_C": {"log10_of_the_prefactor_per_s": 11.9, "log10_of_the_rate_per_s": {"r²SCAN+rVV10": -37.6, "HSE06+D3(BJ)": -39.7, "rev-vdW-DF2": -35.0, "RPBE+D3(0)": -32.4}, "spread_in_decades": 7.3}}, "landing_from_above": {"height_A": 1.98, "nearest_neighbours_A": {"N": [1.88]}, "moment_in_the_guest's_paw_sphere_muB": 0.0, "guest_bader_charge_e": -0.25, "largest_move_of_a_sheet_atom_A": 0.3, "cell_moment_muB": 0, "gap_between_the_cells_levels_at_Γ_eV": {"r²SCAN+rVV10": 3.47, "HSE06+D3(BJ)": 4.44}}, "top_of_the_path": {"height_A": -1.27, "nearest_neighbours_A": {"B": [1.76, 1.92], "N": [1.87]}, "moment_in_the_guest's_paw_sphere_muB": 0.0, "guest_bader_charge_e": -0.46, "largest_move_of_a_sheet_atom_A": 2.21, "sheet_bonds_opened": ["B–N from 1.44 to 2.70 Å", "B–N from 1.44 to 2.95 Å"], "cell_moment_muB": 0, "gap_between_the_cells_levels_at_Γ_eV": {"r²SCAN+rVV10": 2.39, "HSE06+D3(BJ)": 3.3}, "energy_of_deforming_the_sheet_alone_eV": 10.39}, "path": {"about": "From above to below, in r²SCAN+rVV10 on the quicker settings. Energies count from the landing from above, and the images' include the smearing's entropy. Images are only roughly relaxed, on springs, and can lie a few per cent over a saddle. Of two humps in a hop that mirror each other only one was climbed.", "steps": [{"minimum_eV": 0.0, "height_A": 1.98, "nearest_neighbours_A": {"N": [1.88]}}, {"hop": "climbed", "top_eV": 6.43, "images_height_A": [1.98, 1.99, 1.94, 1.78, 1.5, 1.52, 1.03, 0.41, -0.17, -0.78, -1.1], "images_eV": [0.0, 0.11, 0.54, 1.96, 3.89, 4.97, 5.54, 6.14, 6.43, 6.05, 5.86], "images_cell_moment_muB": [0.0, 0.0, 0.0, 0.0, 0.0, 0.0, 0.0, 0.0, 0.0, 0.0, 0.0]}, {"minimum_eV": 5.86, "height_A": -1.1, "nearest_neighbours_A": {"N": [1.72], "B": [1.8, 1.97]}}, {"hop": "climbed", "top_eV": 6.57, "images_height_A": [-1.1, -1.27, -1.49, -1.66, -1.83, -2.01, -2.0, -2.0, -1.98], "images_eV": [5.86, 6.57, 6.15, 3.6, 1.4, 0.37, 0.19, 0.05, 0.0], "images_cell_moment_muB": [0.0, 0.0, 0.0, 0.0, 0.0, 0.0, 0.0, 0.0, 0.0]}, {"minimum_eV": 0.0, "height_A": -1.98, "nearest_neighbours_A": {"N": [1.88]}}]}, "structures": {"about": "Cartesian positions in Å, from r²SCAN+rVV10, of the guest and then of 24 of the sheet's atoms about its way.", "cell": [[14.99, 0.0, 0.0], [-7.495, 12.982, 0.0], [0.0, 0.0, 14.0]], "empty": ["B 0.00 1.44 0.00", "N 1.25 0.72 0.00", "B -1.25 3.61 0.00", "N 0.00 2.88 0.00", "B 2.50 -2.88 0.00", "B 1.25 -0.72 0.00", "N 2.50 -1.44 0.00", "B 2.50 1.44 0.00", "N 3.75 0.72 0.00", "B 1.25 3.61 0.00", "N 2.50 2.88 0.00", "B 3.75 -0.72 0.00", "N -3.75 0.72 0.00", "B -2.50 -2.88 0.00", "N -1.25 -3.61 0.00", "B -3.75 -0.72 0.00", "N -2.50 -1.44 0.00", "B -2.50 1.44 0.00", "N -1.25 0.72 0.00", "N -2.50 2.88 0.00", "B 0.00 -2.88 0.00", "N 1.25 -3.61 0.00", "B -1.25 -0.72 0.00", "N 0.00 -1.44 0.00"], "landing_from_above": ["S -1.24 0.73 2.18", "B 0.04 1.47 0.19", "N 1.26 0.72 0.07", "B -1.25 3.61 0.05", "N 0.00 2.89 0.06", "B 2.50 -2.89 -0.02", "B 1.25 -0.72 0.05", "N 2.50 -1.44 0.00", "B 2.50 1.44 0.02", "N 3.75 0.72 -0.02", "B 1.25 3.61 0.01", "N 2.50 2.89 0.01", "B 3.75 -0.72 -0.02", "N -3.75 0.72 0.07", "B -2.50 -2.89 0.02", "N -1.25 -3.61 0.01", "B -3.75 -0.72 0.06", "N -2.50 -1.45 0.07", "B -2.54 1.47 0.19", "N -1.25 0.72 0.30", "N -2.50 2.89 0.07", "B 0.00 -2.89 0.02", "N 1.25 -3.61 -0.02", "B -1.25 -0.77 0.19", "N 0.00 -1.45 0.07"], "top_of_the_path": ["S -0.32 0.17 -1.76", "B -0.50 1.91 -1.57", "N 1.30 0.56 -0.09", "B -1.33 3.73 -0.52", "N -0.09 3.05 -0.90", "B 2.54 -2.92 0.61", "B 1.34 -0.78 0.27", "N 2.56 -1.50 0.52", "B 2.47 1.34 -0.13", "N 3.76 0.68 0.12", "B 1.23 3.59 -0.49", "N 2.46 2.82 -0.34", "B 3.79 -0.75 0.35", "N -3.75 0.75 -0.57", "B -2.45 -2.90 -0.03", "N -1.23 -3.64 0.25", "B -3.68 -0.70 -0.42", "N -2.40 -1.45 -0.34", "B -2.72 1.65 -1.05", "N -1.73 1.37 -2.06", "N -2.59 3.01 -0.54", "B 0.03 -2.95 0.43", "N 1.27 -3.65 0.62", "B -1.05 -0.95 -0.37", "N 0.06 -1.53 0.27"]}, "run_times": ["r²SCAN+rVV10 relaxations of the perfect sheet's unit in VASP, at eight lattice constants (2 atoms): 412 s on 8 vCPUs (AMD EPYC).", "r²SCAN+rVV10 relaxation in VASP, with any trials of other spin states, 8 runs (72 to 73 atoms): 275 to 13,853 s each on 16 vCPUs (AMD EPYC, Intel Xeon).", "a search for resting places and paths, by the learned potential PET-MAD-S 1.6 (73 atoms): 443 s on 8 vCPUs (Intel Xeon).", "r²SCAN+rVV10 relaxation of one image across its path, in VASP, 16 runs (73 atoms): 450 to 1,327 s each on 16 vCPUs (AMD EPYC, Intel Xeon).", "r²SCAN+rVV10 search for a saddle in VASP, with the guest's vibrations and any trials of other spin states there, 2 runs (73 atoms): 889 to 1,388 s each on 16 vCPUs (AMD EPYC).", "single points in VASP, with any trials of other spin states, by r²SCAN+rVV10, rev-vdW-DF2, RPBE+D3(0), 3 runs (72 to 73 atoms): 446 to 1,204 s each on 16 vCPUs (AMD EPYC).", "single points in VASP, with any trials of other spin states, by r²SCAN+rVV10, HSE06+D3(BJ), 3 runs (72 to 73 atoms): 413 to 751 s each on 32 vCPUs (AMD EPYC, Intel Xeon).", "single points in VASP, with any trials of other spin states, by r²SCAN+rVV10 (72 atoms): 257 s on 16 vCPUs (Intel Xeon).", "the guest's vibrations by finite differences, in r²SCAN+rVV10, in VASP (73 atoms): 373 s on 16 vCPUs (Intel Xeon).", "single points in VASP, with any trials of other spin states, by r²SCAN+rVV10, rev-vdW-DF2, RPBE+D3(0) (1 atoms): 563 s on 8 vCPUs (AMD EPYC).", "single points in VASP, with any trials of other spin states, by r²SCAN+rVV10, HSE06+D3(BJ) (1 atoms): 256 s on 8 vCPUs (AMD EPYC).", "single points in VASP, with any trials of other spin states, by r²SCAN+rVV10 (1 atoms): 139 s on 8 vCPUs (AMD EPYC)."]}